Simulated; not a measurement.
{"formula": "Al2TiO5", "space_group": "Cmc2_1", "property": "second-order optical susceptibility", "method": {"name": "r²SCAN perturbation theory to third order, for the electrons at low frequency with the ions held", "program": "The DFT code, with our own scripts for the figures over directions", "known_error": "In our tests on 17 crystals with gaps over 1.5 eV in r²SCAN, a main entry was typically 15% from the one measured with infrared light and at worst 3 times it, in NaNO₂, and small entries were far rougher."}, "notes": ["The response has local fields but no excitons, and keeps r²SCAN's own gap, which is about 3.7 eV on its k-mesh, though a mesh can miss the band edges.", "d is half of χ⁽²⁾, in Voigt's notation with x, y and z along a, b and c. Symmetry, and Kleinman's at low frequency, gives the entries that aren't listed, and all change sign in the inverted crystal.", "A powder's d is Kurtz and Perry's root mean square over orientations, which ignores phase matching. The largest d is a size, without its sign.", "The remaining notes are on the crystal's structure and ground state.", "In a wide-gap oxide of Ti, V, Nb, Ta, Mo or W, the gap in r²SCAN is typically 0 to 15% below the measured edge of absorption, by our tests."], "structure": {"cell": {"a": 3.624, "b": 9.445, "c": 9.525}, "sites": [["Al", "4a", 0, 0.1422, 0], ["Al", "4a", 0, 0.1901, 0.3234], ["Ti", "4a", 0, 0.1263, 0.6311], ["O", "4a", 0, 0.0438, 0.449], ["O", "4a", 0, 0.0595, 0.1808], ["O", "4a", 0, 0.2465, 0.8238], ["O", "4a", 0, 0.307, 0.4955], ["O", "4a", 0, 0.3181, 0.1502]], "relaxed_in": "r²SCAN", "starting_structure": "a calculated one from the Alexandria database"}, "values": {"powder_d_pm_per_V": 2.18, "largest_d_with_pump_and_harmonic_polarised_alike_pm_per_V": 3.71, "light_polarised_for_that_d": "at θ = 53° from z and φ = 0° from x", "d_pm_per_V": {"d31": 3.05, "d33": 0.87, "d32": 0.53}, "refractive_indices_for_light_polarised": {"along a": 1.994, "along b": 1.983, "along c": 1.911}, "miller_ratio_pm_per_V": 0.094}, "measured": ["Measured on Al2TiO5 (Cmcm): refractive index 2.025 (at 589 nm, least principal value).", "Measured on Al2TiO5 (orthorhombic, Cmcm): refractive index 1.98 (at 589 nm, least principal value).", "Measured on Al2TiO5 (orthorhombic, Cmcm): refractive index 2.04 (at 589 nm, greatest principal value)."], "ground_state": {"method": "r²SCAN", "program": "dft", "energy_above_hull_meV_per_atom": 34, "magnetic_order": "none"}, "notes_on_the_results": {"notes": ["Miller's ratio is the powder's d over the cube of the mean linear susceptibility. The run bounds its own numerical error at 0.01 pm/V in an entry of d.", "The remaining notes are on the crystal's structure and ground state.", "Another structure of this formula, one from the Materials Project in space group Cmcm, lies 12 meV per atom below the crystal."]}, "run_times": {"this_property": ["r²SCAN DFPT Raman tensors and χ⁽²⁾ with their ground state (16 atoms, 50 k-points, further k-points of its own for the field's response): 32 s on 16 vCPUs (AMD EPYC)."]}}